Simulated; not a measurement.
{"property": "how strain changes a hop's barrier", "host": "wurtzite BeO", "formula": "BeO", "defect": "C on a site of O paired with a vacancy of O", "symbol": "C_O–v_O", "method": "Plane-wave PAW DFT, in a supercell of 224 sites with one k-point away from Γ, Gaussian smearing of 0.01 eV and no symmetry, at 0 K and without vibrations, dispersion or spin–orbit coupling. The starts are the lowest form and the highest saddle of the lowest path for long-range travel that a search with elastic bands had found in r²SCAN, without strain and with an older build. That path keeps the vacancy within 3.8 Å of the guest. r²SCAN relaxed the atoms to 0.005 eV/Å without strain, and to 0.01 at each strain of the series. The saddle, to twice those forces, came from a minimum-mode search that tested its curvature and order once but not its ends, and was mostly followed by relaxations across that mode and our own Newton steps along it. HSE06 and PBEsol each moved the atoms again, without strain. Each method has its own lattice and elastic constants, and its cutoff's middle is 570 eV in r²SCAN, 510 eV in HSE06 and 510 eV in PBEsol. Each relaxed cell was searched for lower electronic states. A strained one starts from the unstrained structure and magnetic order, so another form may come lower under strain. Dipoles come from the stress less the perfect supercell's, averaged over the defect's own symmetry.", "known_error": "This kind missed its check against measurements. The main methods missed five measured migration volumes, all small, by 93% of their mean size on average. Only one was in a host with a gap, germanium, where r²SCAN has the right sign but over twice the size. No saddle's anisotropy was checked. A migration volume can depend on the supercell's size, mostly in oxides and Ge. In r²SCAN a larger supercell changed 13 of 77 migration volumes by over 10% and 0.5 Å³, with a median of 19% among those. Ten of them were among the 32 in oxides, and two among the five in Ge.", "definitions": "Strain and stress are positive in tension. The conventional cell's a lies along x and its b in the plane of x and y, and tensors are listed as xx, yy, zz, yz, xz and xy. The elastic dipole is minus the formation energy's slope in the strain, with the atoms' chemical potentials fixed. The relaxation volume is that energy's slope in the pressure, where 1 Å³ is 6.24 meV/GPa. It's the crystal's change of volume at a fixed number of sites. An atom's listed neighbours are only its nearest, and may leave out bonds that are over about a tenth longer. So these volumes and the series leave out the new site that a vacancy's atom may take elsewhere, which its formation volume and enthalpy would include. The barrier is the saddle's energy over the lowest form's, which needn't lie beside it, and leaves out the defect's formation. The migration dipole is the saddle's less the mean over the lowest form's orientations, and a positive migration volume means that pressure raises the barrier. Under biaxial strain the crystal is a film on the named plane with a free face, and under uniaxial stress a bar along the named direction with free sides, both by linear elasticity. Slopes are for the printed orientation under each equivalent plane or direction. The series takes at each sign the one that lowers the energy most, as if the defect could turn, and does so for the form and the saddle separately, so it gives the easiest copy of this hop, which needn't be enough for long-range travel. The barrier's slopes hold only while a strain splits the lowest form's orientations by less than kT.", "notes": ["Another saddle on the path lay within 0.15 eV of this one, and could become the highest under strain.", "This charge needn't be the stable one at a given Fermi level.", "Without strain, one such path runs only within one plane, or any equivalent one, and the search found none as low that spreads further."], "host_crystal": {"space_group": "P6_3mc", "a_b_c_Å": {"r²SCAN": [2.691, 2.691, 4.371], "HSE06": [2.684, 2.684, 4.357], "PBEsol": [2.692, 2.692, 4.371]}, "volume_per_atom_Å3": {"r²SCAN": 6.85, "HSE06": 6.8, "PBEsol": 6.86}, "bulk_modulus_GPa": {"r²SCAN": 225, "HSE06": 228, "PBEsol": 217}, "elastic_constants_in_r²SCAN_GPa": {"C11": 462, "C12": 125, "C13": 87, "C33": 501, "C44": 149, "C66": 168}, "band_gap_eV": {"r²SCAN": 8.56, "HSE06": 9.65, "PBEsol": 7.52}, "gap_under_pressure_meV_per_GPa": {"r²SCAN": 49.3, "HSE06": 50.0, "PBEsol": 48.1}}, "lowest_form": {"charge": 0, "net_spin_μB": 0, "structure_in_r²SCAN": {"point_group_within_0.1_Å": "m", "in_words": "One C has 5 Be at 1.61 to 1.76 Å, and lies 0.23 Å from a site of O, which in the perfect crystal has 4 neighbours at a mean 1.65 Å. One Be lies between the sites, with 2 O at 1.59 Å, 1 C at 1.67 Å and 2 Be at 2.06 Å. A site of Be, which in the perfect crystal has 4 neighbours at a mean 1.65 Å, is empty, with 3 O at 1.72 to 1.76 Å from its middle. A site of O, which in the perfect crystal has 4 neighbours at a mean 1.65 Å, is empty, with 3 Be at 2.00 to 2.05 Å from its middle. The host's other largest moves are Be by 0.40 Å, Be by 0.36 Å and Be by 0.36 Å.", "nearest_atoms_Å": ["Be -0.53 0.31 0.12", "C -0.26 0.15 -1.52", "O -1.75 -0.66 0.46", "O -0.30 1.84 0.46", "Be 1.13 -0.65 -1.61", "Be -1.70 -0.69 -1.26", "Be -0.25 1.82 -1.26", "O -0.26 0.15 2.69", "Be -0.28 0.16 -3.28", "Be 1.05 -2.51 1.08", "Be 2.70 0.34 1.08"]}, "Bader_charges_and_volumes_in_r²SCAN": "C -3.19 e and 19.8 Å³; Be +1.71 e and 1.8 Å³; the perfect host's Be +1.76 e and 1.4 Å³; the perfect host's O -1.76 e and 12.3 Å³", "elastic_dipole_eV": {"r²SCAN": [15.8, 15.5, 9.2, 1.1, -2.0, -0.2], "HSE06": [16.0, 15.8, 9.7, 1.1, -1.9, -0.2], "PBEsol": [14.8, 14.7, 8.2, 1.2, -2.0, -0.2]}, "relaxation_volume_Å3": {"r²SCAN": 9.6, "HSE06": 9.7, "PBEsol": 9.3}}, "saddle": {"charge": 0, "net_spin_μB": 0, "structure_in_r²SCAN": {"point_group_within_0.1_Å": "1", "in_words": "One C has 5 Be at 1.60 to 1.69 Å, and lies on a site of O, which in the perfect crystal has 4 neighbours at a mean 1.65 Å. One Be lies between the sites, with 2 O at 1.58 to 1.59 Å, 1 C at 1.68 Å and 2 Be at 2.02 to 2.06 Å. One O lies between the sites, with 2 Be at 1.48 to 1.55 Å. A site of Be, which in the perfect crystal has 4 neighbours at a mean 1.65 Å, is empty, with 3 O at 1.73 to 1.76 Å from its middle. A site of O, which in the perfect crystal has 4 neighbours at a mean 1.65 Å, is empty, with 3 Be at 1.77 to 1.82 Å from its middle. A site of O, which in the perfect crystal has 4 neighbours at a mean 1.65 Å, is empty, with 2 Be at 1.82 Å, 1 Be at 2.00 Å and 1 Be at 2.17 Å from its middle. The host's other largest moves are Be by 0.52 Å, Be by 0.37 Å, Be by 0.31 Å and O by 0.31 Å.", "nearest_atoms_Å": ["Be -1.24 0.38 0.41", "C -1.01 0.25 -1.25", "O 1.24 -0.53 0.09", "Be 0.21 -0.75 -0.95", "Be 1.88 0.25 1.26", "O -1.01 1.90 0.81", "O -2.45 -0.58 0.80", "Be -1.00 1.89 -0.91", "Be -2.43 -0.61 -0.95", "Be -1.03 0.23 -2.94", "O -0.99 0.21 3.06", "Be 3.02 -0.72 -0.58", "Be 0.42 -2.29 1.35", "Be 1.64 2.11 -0.72", "Be 1.65 0.21 -3.56", "O 3.29 -0.60 0.96"]}, "Bader_charges_and_volumes_in_r²SCAN": "C -3.20 e and 18.5 Å³; Be +1.73 e and 1.7 Å³; O -1.75 e and 15.2 Å³", "elastic_dipole_eV": {"r²SCAN": [19.5, 24.5, 13.6, 2.4, 9.3, -0.8], "HSE06": [19.7, 24.8, 13.9, 2.4, 9.3, -0.8], "PBEsol": [18.3, 23.1, 12.4, 2.5, 8.8, -0.8]}, "relaxation_volume_Å3": {"r²SCAN": 13.7, "HSE06": 13.7, "PBEsol": 13.2}}, "hop": {"largest_moves_between_its_ends": "O by (1.3, 0.8, -2.2) Å", "barrier_eV": {"r²SCAN": 3.06, "HSE06": 3.03, "PBEsol": 2.9}, "migration_dipole_eV": {"r²SCAN": [3.8, 8.9, 4.4, 2.4, 9.3, -0.8], "HSE06": [3.8, 8.9, 4.2, 2.4, 9.3, -0.8], "PBEsol": [3.5, 8.3, 4.2, 2.5, 8.8, -0.8]}, "migration_volume_Å3": {"r²SCAN": 4.1, "HSE06": 4.0, "PBEsol": 3.9}, "slopes_of_the_barrier": {"meV_per_%_of_biaxial_strain": {"(0 0 1)": {"r²SCAN": -112, "HSE06": -112, "PBEsol": -103}}, "meV_per_%_of_strain_under_uniaxial_stress": {"[1 0 0]": {"r²SCAN": -11, "HSE06": -10, "PBEsol": -8}, "[1 1 0]": {"r²SCAN": -50, "HSE06": -49, "PBEsol": -44}, "[0 1 0]": {"r²SCAN": -66, "HSE06": -67, "PBEsol": -62}}}, "classical_rates_with_an_assumed_prefactor_of_1e13_per_s": {"at_400_°C": {"log10_of_hops_per_s": {"r²SCAN": -9.9, "HSE06": -9.7, "PBEsol": -8.7}, "factor_at_1_GPa_of_pressure": {"r²SCAN": 0.65, "HSE06": 0.65, "PBEsol": 0.65}, "range_of_the_methods_in_decades": 1.2}}}, "agreement_of_the_methods": "Each of the defect's volumes and slopes has 3 methods. Of the 7 that aren't close to zero, they agree on every sign, and their range is a median 7% of the largest size.", "series_in_r²SCAN": {"hydrostatic_pressure": {"volume_change_%": [-1.5, 0.0, 1.5], "pressure_GPa": [3.47, 0.0, -3.27], "lowest_form": {"change_in_formation_energy_meV": [200, 0, -205], "mean_distance_from_C_to_its_5_nearest_Be_Å": [1.676, 1.682, 1.688], "mean_distance_from_an_empty_site_of_O_to_its_neighbours_less_any_that_has_left_its_site_Å": [1.997, 2.016, 2.035]}, "saddle": {"change_in_formation_energy_meV": [285, 0, -290], "mean_distance_from_C_to_its_5_nearest_Be_Å": [1.662, 1.668, 1.675], "mean_distance_from_an_empty_site_of_O_to_its_neighbours_less_any_that_has_left_its_site_Å": [1.862, 1.875, 1.889]}, "barrier_eV": [3.15, 3.064, 2.978]}, "biaxial_strain_on_(0 0 1)": {"strain_%": [-2.0, -1.0, 0.0, 1.0, 2.0], "stress_GPa": [-12.19, -5.82, 0.0, 5.32, 10.16], "volume_change_per_unit_strain": 1.65, "lowest_form": {"change_in_formation_energy_meV": [541, 276, 0, -285, -578], "mean_distance_from_C_to_its_5_nearest_Be_Å": [1.667, 1.675, 1.682, 1.689, 1.696], "mean_distance_from_an_empty_site_of_O_to_its_neighbours_less_any_that_has_left_its_site_Å": [1.979, 1.998, 2.016, 2.035, 2.053]}, "saddle": {"change_in_formation_energy_meV": [740, 382, 0, -403, -826], "mean_distance_from_C_to_its_5_nearest_Be_Å": [1.654, 1.662, 1.668, 1.675, 1.681], "mean_distance_from_an_empty_site_of_O_to_its_neighbours_less_any_that_has_left_its_site_Å": [1.845, 1.859, 1.875, 1.893, 1.91]}, "barrier_eV": [3.263, 3.17, 3.064, 2.946, 2.816]}, "uniaxial_stress_along_[1 0 0]_unless_another_is_named": {"strain_%": [-1.0, 0.0, 1.0], "stress_GPa": [-4.33, 0.0, 4.08], "volume_change_per_unit_strain": 0.62, "lowest_form": {"direction": ["[1 1 0]", null, "[1 0 0]"], "change_in_formation_energy_meV": [100, 0, -111], "mean_distance_from_C_to_its_5_nearest_Be_Å": [1.68, 1.682, 1.685], "mean_distance_from_an_empty_site_of_O_to_its_neighbours_less_any_that_has_left_its_site_Å": [2.007, 2.016, 2.022]}, "saddle": {"direction": ["[1 0 0]", null, "[0 1 0]"], "change_in_formation_energy_meV": [108, 0, -179], "mean_distance_from_C_to_its_5_nearest_Be_Å": [1.667, 1.668, 1.673], "mean_distance_from_an_empty_site_of_O_to_its_neighbours_less_any_that_has_left_its_site_Å": [1.871, 1.875, 1.881]}, "barrier_eV": [3.072, 3.064, 2.996]}}, "run_times": ["r²SCAN relaxation and search for lower states of the perfect supercell, in the DFT code (224 atoms): 176 s on 8 vCPUs (AMD EPYC).", "r²SCAN relaxation and search for lower states, in the DFT code (223 atoms): 110 s on 8 vCPUs (AMD EPYC).", "r²SCAN relaxations and searches for lower states under strain of the perfect supercell, in the DFT code, 5 runs (224 atoms): 192 to 613 s each on 8 vCPUs (AMD EPYC).", "r²SCAN relaxations and searches for lower states under strain, in the DFT code (223 atoms): 1,978 s on 8 vCPUs (Intel Xeon).", "r²SCAN saddle search and search for lower states, in the DFT code (223 atoms): 658 s on 8 vCPUs (AMD EPYC).", "r²SCAN saddle searches and searches for lower states under strain, in the DFT code (223 atoms): 1,231 s on 8 vCPUs (Intel Xeon).", "HSE06 relaxation and search for lower states of the perfect supercell, in the DFT code (224 atoms): 24 s on one H200.", "HSE06 relaxation and search for lower states, in the DFT code (223 atoms): 41 s on one H100.", "HSE06 saddle search and search for lower states, in the DFT code (223 atoms): 27 s on one H100.", "PBEsol relaxation and search for lower states of the perfect supercell, in the DFT code (224 atoms): 72 s on 8 vCPUs (AMD EPYC).", "PBEsol relaxation and search for lower states, in the DFT code (223 atoms): 91 s on 8 vCPUs (AMD EPYC).", "PBEsol saddle search and search for lower states, in the DFT code (223 atoms): 87 s on 8 vCPUs (AMD EPYC)."]}